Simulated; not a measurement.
{"subject": "Diffusion of one Co adatom on two layers of pseudomorphic Ru on Ir(111)", "series": ["Adatoms on two layers of pseudomorphic Ru on Ir(111), in which the adatom changes", "Co adatoms on Ir(111), with a pseudomorphic cap beneath them, in which the cap changes"], "substrate": "The cell has Ir₄₈Ru₃₂ and one adatom, in 10.84 × 10.84 Å at 60°, and is 24.4 Å high. It was cut from the fcc crystal (a = 3.834 Å in r²SCAN+rVV10), with close-packed rows along x, and its lowest 32 atoms are held. The added element's arrangement is a chosen model, begun on the sites that continue the metal's own stacking, and wasn't compared with others, such as mixed, clustered or misfitted ones. The clean slab was relaxed in each semilocal method, also from one random shake, which found nothing lower by over 0.02 eV. No other reconstruction was tried, whatever the real face does.", "method": {"r²SCAN+rVV10": "Plane-wave PAW in the DFT code, with a cutoff of 570 eV (the middle of a smooth one), 3 × 3 k-points centred on Γ, Gaussian smearing of 0.15 eV extrapolated to zero, and a dipole correction. Spin is collinear, with a free moment. Each site and saddle is converged to 0.03 eV/Å on DFT's own forces, and each saddle's DFT curvature along its path is negative or nearly zero, unless a doubt says otherwise. Forces had an SCF tolerance of 1e-6 eV an atom, which is looser than the default. Each energy had the default, and the program's search for lower electronic states.", "PBEsol": "Converged in the same way at its own lattice constant (-0.1%), with a cutoff of 420 eV. Its points began at r²SCAN+rVV10's, and it had no search of its own for other sites or paths.", "RPBE": "Converged in the same way at its own lattice constant (+1.4%), with a cutoff of 420 eV. Its points began at r²SCAN+rVV10's, and it had no search of its own for other sites or paths.", "search": "The learned potential PET-OMat-S v1.0.0, corrected to this case's 12 r²SCAN+rVV10 points, proposed the structures. From 6 unlike places it found 2 sites and traced 2 paths between sites, and 4 exchanges with one surface atom, of which DFT followed the lowest if it came within about 0.6 eV of the hops. Every energy here is DFT's, but which sites a saddle joins, and the stability of each point in other directions, rest on that corrected potential. An exchange that DFT didn't follow can still end far below the adatom's lowest site.", "left_out": "The energies have no zero-point or thermal part, and no spin–orbit coupling. The cell is neutral, and the surface has no defects but those named."}, "known_errors": ["No measurement on a strained, capped, alloyed or partly covered metal was compared. Against 87 measured barriers on flat faces, mostly of metals, r²SCAN+rVV10's median error is 26% (0.08 eV), more often too high than too low, which misses our mark of 20%. Between cases that share an adatom or a substrate and differ by over 0.1 eV, it has the right order in 169 of 186 pairs, with a mean error of 47% of the mean difference. The measurements have errors too, and those of different laboratories sometimes differ severalfold. On the 67 that all three have, the median errors are 25% in r²SCAN+rVV10, 26% in PBEsol and 19% in RPBE.", "Against 26 measured adsorption energies of metal atoms, nearly all on metals, r²SCAN+rVV10's median error is 26% (0.53 eV; always guessing the measured median gives 15%), and it binds too strongly in 21. That misses our mark of 10%.", "A harder search from other starts, begun on another potential, was made for 24 random cases of this sort. It changed none of 31 barriers by over 0.03 eV, and 2 more had a value in only one of the searches. Rearranged structures are only met by chance, and it met one over 0.1 eV below the usual search's lowest in 1 of those cases. In one its lowest site was 1.6 eV (20%) higher.", "In 15 random cases on flat metals, two more layers with a finer k-mesh and more vacuum changed barriers by a mean of 0.01 eV (2% of their mean size) and at most 0.03 eV, and adsorption energies by a mean of 0.04 eV (1% or less of their mean size) and at most 0.14 eV. In 1 case the larger cell gave no barrier. In one more the two cells' lowest sites were unlike structures, 2.8 eV apart.", "In 11 random cases on flat metals, a wider cell changed barriers by a mean of 0.01 eV (3% of their mean size) and at most 0.07 eV, and adsorption energies by a mean of 0.04 eV (1% of their mean size) and at most 0.11 eV. In one more the two cells' lowest sites were unlike structures, 1.1 eV apart."], "meanings": "An adsorption energy is from the clean slab and the free atom, and is negative where the atom binds. A barrier for hopping is the highest saddle on the lowest route that was found from the adatom's lowest site to a copy of it, less that site's energy. A structure counts as rearranged, and not as a site, if an atom of the slab has left its place, or if the adatom lies over 2 Å below where it would touch the slab from above (by covalent radii).", "energies_eV": {"barrier for hopping, in the easiest direction": {"r²SCAN+rVV10": 0.253, "PBEsol": 0.364, "RPBE": 0.283}, "adsorption energy": {"r²SCAN+rVV10": -4.016, "PBEsol": -4.853, "RPBE": -3.561}}, "agreement_between_methods": ["The barrier for hopping spans 0.111 eV among these 3 methods, or 37% of their mean size.", "The adsorption energy spans 1.292 eV among these 3 methods, or 31% of their mean size.", "They agree on the sign of each energy that more than one of them gives."], "rates_per_second": {"about": "At 25, 100, 250 and 400 °C, for crossing one copy of that saddle from the site that its barrier counts from, by transition-state theory with no tunnelling or recrossing. Every method takes r²SCAN+rVV10's prefactors, which treat the adatom alone, on a held slab, as a quantum harmonic oscillator. The prefactors haven't been checked against measurements, and an error of 0.1 eV in a barrier changes a rate 49-fold at 25 °C and 5.6-fold at 400 °C.", "hopping, in the easiest direction": {"prefactor": "3.3e12, 3.2e12, 3.2e12, 3.2e12 (from vibrations of 3.4, 3.5 and 5.8 THz at the site, and 4.0 and 5.4 THz across the saddle)", "r²SCAN+rVV10": "1.7e8, 1.2e9, 1.2e10, 4.1e10", "PBEsol": "2.3e6, 3.9e7, 1.0e9, 6.1e9", "RPBE": "5.4e7, 4.9e8, 6.1e9, 2.5e10", "fastest_over_slowest": "75, 32, 12, 6.8"}}, "routes_in_r²SCAN+rVV10": {"barrier for hopping, in the easiest direction": "Routes of this height span the whole plane. On the corrected potential one of them has 2 moves, of 1.6 and 1.6 Å, and advances by (1.4, 2.4) Å."}, "sites_and_saddles_in_r²SCAN+rVV10": {"lowest site": {"place": "an hcp hollow (above an atom of the second layer)", "nearest_neighbours_A": "3 Ru at 2.41", "height_over_the_clean_slab's_outermost_atom_A": 1.74, "most_displaced_atom_of_the_slab": "Ru, by 0.13 Å", "adatom's_Bader_charge_e": 0.19, "adatom's_Hirshfeld_moment_muB": 2.19, "cell's_moment_muB": 1.77, "change_in_the_work_function_eV": -0.32, "atoms_around_the_adatom_A": "Co 0.00 0.00 0.00; Ru 1.47 0.85 -1.71; Ru 0.00 -1.70 -1.71; Ru -1.47 0.85 -1.71; Ru 0.00 3.13 -1.73; Ru 2.71 -1.57 -1.73; Ru -2.71 -1.57 -1.73; Ru 0.00 0.00 -3.78"}, "saddle of the hop": {"energy_over_the_lowest_site_eV": 0.253, "place": "0.3 Å from a bridge", "nearest_neighbours_A": "2 Ru at 2.36, 1 Ru at 2.76", "height_over_the_clean_slab's_outermost_atom_A": 1.84, "most_displaced_atom_of_the_slab": "Ru, by 0.13 Å", "adatom's_Bader_charge_e": 0.21, "adatom's_Hirshfeld_moment_muB": 2.27, "cell's_moment_muB": 2.38, "change_in_the_work_function_eV": -0.38, "adatom's_rough_share_of_the_motion_along_the_path": 0.95, "atoms_around_the_adatom_A": "Co 0.00 0.00 0.00; Ru -0.53 1.39 -1.83; Ru 0.95 -1.17 -1.82; Ru -1.81 -1.05 -1.80; Ru 2.24 1.29 -1.81; Ru -3.18 1.30 -1.84; Ru -0.46 -3.41 -1.84; Ru 0.90 0.51 -3.89; Ru 0.90 3.66 -1.85; Ru 3.62 -1.05 -1.85"}, "other site 1": {"energy_over_the_lowest_site_eV": 0.215, "place": "an fcc hollow (above no atom of the second layer)", "nearest_neighbours_A": "3 Ru at 2.46", "height_over_the_clean_slab's_outermost_atom_A": 1.88, "most_displaced_atom_of_the_slab": "Ru, by 0.07 Å", "adatom's_Bader_charge_e": 0.21, "adatom's_Hirshfeld_moment_muB": 2.22, "cell's_moment_muB": 2.35, "change_in_the_work_function_eV": -0.39, "atoms_around_the_adatom_A": "Co 0.00 0.00 0.00; Ru 1.40 -0.81 -1.85; Ru 0.00 1.63 -1.85; Ru -1.41 -0.81 -1.85; Ru 2.70 1.56 -1.86; Ru 0.00 -3.12 -1.86; Ru -2.71 1.56 -1.86"}}, "clean_surface": {"work_function_eV": {"r²SCAN+rVV10": 4.96, "PBEsol": 4.99, "RPBE": 4.68}, "top_layer's_d_band_centre_from_the_Fermi_level_eV": {"r²SCAN+rVV10": {"Ru": -1.55}}}, "free_atom": {"moment_muB": {"r²SCAN+rVV10": 3.0, "PBEsol": 3.0, "RPBE": 3.0}}, "run_times": ["r²SCAN+rVV10 relaxation of a bulk metal in the DFT code (1 atoms): 12 s on 8 vCPUs (AMD EPYC).", "r²SCAN+rVV10 relaxation of a clean slab (80 atoms): 1,291 s on 16 vCPUs (AMD EPYC).", "search for sites and paths on the learned potential PET-OMat-S v1.0.0 (81 atoms): 105 s on 8 vCPUs (AMD EPYC).", "r²SCAN+rVV10 single points that steer the search in the DFT code, 3 runs (81 atoms): 21 to 31 s each on one H100.", "search for sites and paths on the learned potential PET-OMat-S v1.0.0, corrected to the DFT points so far, 2 runs (81 atoms): 88 to 115 s each on 8 vCPUs (AMD EPYC, Intel Xeon).", "r²SCAN+rVV10 points that settle a minimum, and its search for lower states, in the DFT code, 2 runs (81 atoms): 62 to 84 s each on one H100.", "r²SCAN+rVV10 points that settle a saddle, and its search for lower states, in the DFT code (81 atoms): 127 s on one H100.", "r²SCAN+rVV10 single point of a clean slab, with the search for lower states, in the DFT code (80 atoms): 4,063 s on 16 vCPUs (Intel Xeon).", "r²SCAN+rVV10 states of a free atom in the DFT code (1 atoms): 275 s on 8 vCPUs (AMD EPYC).", "r²SCAN+rVV10 single points for the adatom's vibrations in the DFT code, 2 runs (81 atoms): 56 to 120 s each on one H100.", "PBEsol relaxation of a bulk metal in the DFT code (1 atoms): 8 s on 8 vCPUs (AMD EPYC).", "PBEsol relaxation of a clean slab, 2 runs (80 atoms): 29 to 269 s each on 16 vCPUs (AMD EPYC).", "PBEsol single point of a clean slab, with the search for lower states, in the DFT code (80 atoms): 365 s on 16 vCPUs (Intel Xeon).", "PBEsol states of a free atom in the DFT code (1 atoms): 26 s on 8 vCPUs (AMD EPYC).", "PBEsol points that settle a minimum, and its search for lower states, in the DFT code, 2 runs (81 atoms): 34 to 59 s each on one H100.", "PBEsol points that settle a saddle, and its search for lower states, in the DFT code (81 atoms): 38 s on one H100.", "RPBE relaxation of a bulk metal in the DFT code (1 atoms): 9 s on 8 vCPUs (AMD EPYC).", "RPBE relaxation of a clean slab, 2 runs (80 atoms): 22 to 289 s each on 16 vCPUs (AMD EPYC).", "RPBE single point of a clean slab, with the search for lower states, in the DFT code (80 atoms): 307 s on 16 vCPUs (AMD EPYC).", "RPBE states of a free atom in the DFT code (1 atoms): 30 s on 8 vCPUs (AMD EPYC).", "RPBE points that settle a minimum, and its search for lower states, in the DFT code, 2 runs (81 atoms): 35 to 40 s each on one H100.", "RPBE points that settle a saddle, and its search for lower states, in the DFT code (81 atoms): 45 s on one H100."]}